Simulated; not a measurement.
{"property": "formation energy and charge levels of a defect in a 2D semiconductor or insulator", "host": "monolayer MoS₂ (2H)", "formula": "MoS2", "defect": "Nb on a site of Mo beside O on a site of S", "symbol": "Nb_Mo–O_S", "series": ["Atoms on a site of Mo, beside O on a site of S, in monolayer MoS₂, with what is put in changing", "Monolayers with Nb on the site of a cation beside O on the site of an anion, with the host changing"], "method": "Plane-wave PAW DFT in our DFT code, on a free-standing monolayer that repeats only in its plane, with no symmetry and no vibrations. r²SCAN+rVV10 made 59 rough relaxations in a cell of 48 sites at one k-point, from different sites, remade bonds, random moves and net spins, and from the lowest neutral shapes among 120 relaxations in the learned potential PET-MAD and in another. r²SCAN+rVV10 relaxed the lowest few at each charge in the main cell of 108 sites at Γ, and HSE06, which has no dispersion here, relaxed the lowest few of those, and each charge's shape at the next. r²SCAN+rVV10 also tried HSE06's lowest. rev-vdW-DF2 relaxed only r²SCAN+rVV10's lowest, or failing that HSE06's. Each of these three functionals has its own lattice, which is held. Forces were brought under 0.025 eV/Å. The charges from −2 to +2 were tried. The screened hybrid is a single point on HSE06's structure. It is r²SCAN with a share of exact exchange that follows the sheet's calculated screening, from 6% at short range to 100% at long range. Spin–orbit coupling is only in the values that name it, which are single points with any moment along the normal. Each listed charge's lowest state in the main cell was tested by our DFT code's search for lower electronic states. A charged cell is corrected to a lone defect by our own form of the dielectric-slab correction (after Komsa and others, Phys. Rev. X 4, 031044), with r²SCAN+rVV10's static polarisabilities and the far atoms' potentials.", "lab_check_and_known_error": "This kind missed its lab check for levels, sites and ionisation energies, and passed it for the type of doping. The levels were measured by tunnelling in Mo and W dichalcogenides on substrates, while these sheets are free, and are themselves uncertain by 0.1 to 0.35 eV. With spin–orbit shifts added, HSE06's one-electron levels missed 21 measured depths by 0.30 eV on average (14% of the gap, against a mark of 10%), mostly by being shallower, and ordered 87% of clearly different pairs rightly. Its charge transition levels missed 12 by 0.29 eV (15%), the screened hybrid's by 0.27 (14%), and both ordered only 55% rightly. HSE06 had the measured type of doping in 24 of 26 cases, and the site, shape or spin in 10 of 14, some of them measured on thicker crystals, and two hosts' ionisation energies missed by 3% on average. Before doubtful measurements were set aside those were 25 of 29, 10 of 15 and, for three hosts, 6%. No formation energy was checked against a measurement. In r²SCAN+rVV10, and mostly in Mo and W dichalcogenides, a cell about twice as large moved formation energies and levels by 0.02 eV on average (under 1% of the mean energy or gap), though a shallow carrier's can move by 0.2. In that functional VASP repeated 49 formation energies to 0.02 eV on average (0.7% of their mean size), and 99 levels to under 0.01 eV (0.3% of the gap). In 59 cases from across this kind, a search with three times the starts found an HSE06 state that was over 0.1 eV lower (4% of a typical gap) at 10 of 195 charges, by up to 0.85 eV, though at none in a Mo or W dichalcogenide.", "definitions": "A defect counts as named while its guests stay near their sites and no other atom leaves its own by most of a bond. Other defects of the same atoms, such as swaps, weren't searched in full. Charge transition levels are thermodynamic, between the lowest shapes and spins found at each charge, and include the weakly screened energy of charging a sheet in vacuum. Of the band gaps, only the screened hybrid's and G₀W₀'s have that energy too, so a level just beyond another method's edge (a negative depth) can be inside a free sheet's gap. The screened hybrid's depths can be a few tenths of an eV too large, as its gap is mostly wider than G₀W₀'s and lacks spin–orbit coupling. A substrate or a dielectric would narrow the gap, and make donors and acceptors shallower. A carrier spreads over the cell if its mean weight on the outer half of the atoms is over 60% of that on all. A charge that is only such a carrier isn't counted, and a method that doesn't hold a charge has no value for its levels. A defect that is positive at mid-gap acts as a donor, and one that is negative as an acceptor, while a neutral one may still be a deep trap. There two charges are given where a level lies within 0.1 eV, and a neutral defect's spread carrier counts as given up. The screening length is 2π times the in-plane polarisability. One-electron levels are Kohn–Sham eigenvalues above that method's valence band, aligned by the far atoms with no charge correction. They're among the ten bands on either side of the last filled one, less those that spread over the cell. Without spin or spin–orbit coupling each holds two electrons. HSE06's solid reservoirs have r²SCAN+rVV10's cells, which are scaled to its own minimum unless they hold layers, chains or molecules. In a limit that is rich in one of the host's elements, the monolayer sets the other's, and no further compound is considered. A method in which the monolayer is unstable against its elements has no such limits. Heights count from the bent sheet, and nearest atoms are in Å from the defect's middle, with z along the normal. Moments are Hirshfeld's. A small v is a vacancy.", "notes": ["Nb_Mo–O_S(+1) is counted, in r²SCAN+rVV10 and the runs that start from it, with a net spin of 0 μB.", "Nb_Mo–O_S(+1) has another spin within 0.05 eV in HSE06, so its spin is undecided.", "At the charge +2, r²SCAN+rVV10 didn't hold a further hole at the defect.", "At the charge -2, r²SCAN+rVV10 didn't hold a further electron at the defect."], "host_values": {"lattice_constants_Å": {"HSE06": [3.15], "r²SCAN+rVV10": [3.172], "rev-vdW-DF2": [3.17]}, "bonds_in_HSE06_Å": {"Mo–S": [2.39]}, "band_gap_eV": {"HSE06": 2.22, "screened hybrid": 2.75, "r²SCAN+rVV10": 1.77, "rev-vdW-DF2": 1.73, "r²SCAN+rVV10 with spin–orbit coupling": 1.73, "G₀W₀ from r²SCAN, on HSE06's structure": 2.49}, "valence_band_from_the_vacuum_eV": {"HSE06": -6.38, "screened hybrid": -6.66, "r²SCAN+rVV10": -6.16, "rev-vdW-DF2": -6.16, "r²SCAN+rVV10 with spin–orbit coupling": -6.12}, "static_screening_length_in_r²SCAN+rVV10_Å": 42.2, "formation_energy_eV_per_formula_unit": {"HSE06": -2.92, "r²SCAN+rVV10": -2.78, "rev-vdW-DF2": -2.68}}, "formation_energy_when_neutral_eV": {"from bcc Nb, O₂ gas, bcc Mo and α-S": {"HSE06": -1.69, "r²SCAN+rVV10": -2.04, "rev-vdW-DF2": -1.88}, "on the two limits": "They are lower bounds, since a guest's own compounds with the host's elements may form first, which can raise them by several eV.", "Mo-rich, with Nb from bcc Nb and O from O₂ gas": {"HSE06": -3.15, "r²SCAN+rVV10": -3.43, "rev-vdW-DF2": -3.22}, "S-rich, with Nb from bcc Nb and O from O₂ gas": {"HSE06": -4.61, "r²SCAN+rVV10": -4.82, "rev-vdW-DF2": -4.56}}, "energy_to_part_it_into_its_two_neutral_defects_eV": {"HSE06": 0.35, "r²SCAN+rVV10": 0.32, "rev-vdW-DF2": 0.3}, "charge_with_the_Fermi_level_at_mid_gap": {"HSE06": "-1", "screened hybrid": "-1", "r²SCAN+rVV10": "-1", "rev-vdW-DF2": "-1"}, "charges_stable_within_the_gap": {"HSE06": [0, -1], "screened hybrid": [0, -1]}, "charge_transition_levels": [{"transition": "(+1/0)", "caution": "Some of these results are doubtful; see the notes after them.", "from_the_vacuum_eV": {"HSE06": -6.58, "r²SCAN+rVV10": -6.39, "rev-vdW-DF2": -6.42, "r²SCAN+rVV10 with spin–orbit coupling": -6.38}, "above_the_valence_band_eV": {"HSE06": -0.21, "r²SCAN+rVV10": -0.23, "rev-vdW-DF2": -0.25, "r²SCAN+rVV10 with spin–orbit coupling": -0.26}, "below_the_conduction_band_eV": {"HSE06": 2.43, "r²SCAN+rVV10": 2.0, "rev-vdW-DF2": 1.98, "r²SCAN+rVV10 with spin–orbit coupling": 1.99}, "notes_on_the_results": {"caution": ["At the charge +1, r²SCAN+rVV10 has another shape or spin than HSE06, and rev-vdW-DF2 starts from that."]}}, {"transition": "(0/-1)", "from_the_vacuum_eV": {"HSE06": -5.6, "screened hybrid": -5.59, "r²SCAN+rVV10": -5.52, "rev-vdW-DF2": -5.57, "r²SCAN+rVV10 with spin–orbit coupling": -5.52}, "above_the_valence_band_eV": {"HSE06": 0.77, "screened hybrid": 1.07, "r²SCAN+rVV10": 0.64, "rev-vdW-DF2": 0.59, "r²SCAN+rVV10 with spin–orbit coupling": 0.6}, "below_the_conduction_band_eV": {"HSE06": 1.45, "screened hybrid": 1.68, "r²SCAN+rVV10": 1.13, "rev-vdW-DF2": 1.14, "r²SCAN+rVV10 with spin–orbit coupling": 1.12}}], "agreement_of_the_methods": "HSE06, r²SCAN+rVV10 and rev-vdW-DF2 agree on the sign of the formation energy from the elements, and span 0.35 eV, or 17% of the largest. HSE06, screened hybrid, r²SCAN+rVV10 and rev-vdW-DF2 agree on its charge at mid-gap. From the vacuum, the 3 functionals' (+1/0) levels span 0.19 eV, or 9% of HSE06's gap. From the vacuum, the 4 functionals' (0/-1) levels span 0.08 eV, or 4% of HSE06's gap.", "states": [{"charge": 1, "method": "HSE06", "net_spin_μB": 2, "structure": "One Nb lies 0.11 Å sideways from a site of Mo, with 1 O at 2.02 Å, 5 S at 2.44 (×3) and 2.46 (×2) Å and 6 Mo at 3.01, 3.05, 3.14, 3.20 and 3.29 (×2) Å. One O lies 0.54 Å inwards and 0.05 Å sideways from a site of S, with 1 Nb at 2.02 Å and 2 Mo at 2.04 Å. The two sites are 2.39 Å apart. The Nb and the O are 2.02 Å apart.", "largest_moments_μB": ["Mo 0.28", "Mo 0.28", "Nb 0.22", "Mo 0.20", "Mo 0.13"], "Bader_charges_e": ["Nb +1.88", "O -1.11"], "one_electron_levels_in_the_gap_eV": {"HSE06": ["0.25: down, empty, 65% on Mo, 28% on S, 6% on Nb", "0.64: down, empty, 49% on Mo, 34% on S, 13% on Nb"], "r²SCAN+rVV10 with spin–orbit coupling": ["0.12 (×2): empty"]}, "charge_correction_eV": 0.71, "nearest_atoms": ["Nb 0.02 -0.88 -0.05", "O -0.02 0.88 0.95", "Mo -1.52 1.76 -0.11", "Mo 1.52 1.73 -0.11", "S -1.59 -1.88 1.52", "S 1.59 -1.89 1.52", "S -1.60 -1.92 -1.57", "S 1.60 -1.93 -1.58", "S 0.00 0.88 -1.77", "S -3.08 0.84 1.49", "S 3.08 0.85 1.49", "S 1.55 3.51 1.49", "S -1.54 3.53 1.49", "Mo 3.16 -0.97 -0.04", "Mo -3.18 -0.99 -0.03", "Mo -1.62 -3.74 0.00", "Mo 1.61 -3.74 -0.01"], "next_states_found": [{"higher_by_eV": {"HSE06": 0.01}, "net_spin_μB": 0, "structure": "One Nb lies 0.14 Å sideways from a site of Mo, with 1 O at 1.98 Å, 5 S at 2.46 Å and 6 Mo at 3.01 (×2), 3.17 (×2) and 3.32 (×2) Å. One O lies 0.55 Å inwards and 0.05 Å sideways from a site of S, with 1 Nb at 1.98 Å and 2 Mo at 2.05 Å. The two sites are 2.38 Å apart. The Nb and the O are 1.98 Å apart."}]}, {"charge": 0, "method": "HSE06", "net_spin_μB": 1, "structure": "One Nb lies 0.13 Å sideways from a site of Mo, with 1 O at 2.01 Å, 5 S at 2.45 Å and 6 Mo at 3.01 (×2), 3.16 (×2) and 3.29 (×2) Å. One O lies 0.53 Å inwards and 0.05 Å sideways from a site of S, with 1 Nb at 2.01 Å and 2 Mo at 2.05 Å. The two sites are 2.39 Å apart. The Nb and the O are 2.01 Å apart.", "largest_moments_μB": ["Mo 0.27", "Mo 0.27", "Nb 0.14"], "Bader_charges_e": ["Nb +1.87", "O -1.12"], "one_electron_levels_in_the_gap_eV": {"HSE06": ["0.03: up, filled, 53% on Mo, 39% on S, 5% on Nb", "0.67: down, empty, 50% on Mo, 35% on S, 12% on Nb"], "r²SCAN+rVV10 with spin–orbit coupling": ["0.06: filled", "0.26: empty"]}, "nearest_atoms": ["Nb 0.00 -0.87 -0.05", "O 0.00 0.87 0.96", "Mo -1.53 1.73 -0.11", "Mo 1.53 1.73 -0.11", "S 1.59 -1.89 1.52", "S -1.59 -1.89 1.52", "S 1.60 -1.93 -1.57", "S -1.60 -1.93 -1.57", "S 0.00 0.87 -1.76", "S 3.08 0.84 1.50", "S -3.08 0.84 1.50", "S -1.54 3.51 1.49", "S 1.54 3.51 1.49", "Mo 3.16 -0.98 -0.03", "Mo -3.16 -0.98 -0.03", "Mo 1.61 -3.74 0.00", "Mo -1.61 -3.74 0.00"]}, {"charge": -1, "method": "HSE06", "net_spin_μB": 0, "structure": "One Nb lies 0.08 Å sideways from a site of Mo, with 1 O at 2.06 Å, 5 S at 2.44 (×4) and 2.45 Å and 6 Mo at 3.04 (×2), 3.16 (×2) and 3.22 (×2) Å. One O lies 0.53 Å inwards from a site of S, with 2 Mo at 2.04 Å and 1 Nb at 2.06 Å. The two sites are 2.39 Å apart. The Nb and the O are 2.07 Å apart.", "Bader_charges_e": ["Nb +1.84", "O -1.12"], "one_electron_levels_in_the_gap_eV": {"HSE06": ["0.23: filled, 48% on Mo, 37% on S, 11% on Nb"], "r²SCAN+rVV10 with spin–orbit coupling": ["0.24 (×2): filled"]}, "charge_correction_eV": 0.77, "nearest_atoms": ["Nb 0.00 -0.89 -0.09", "O 0.00 0.89 0.96", "Mo -1.52 1.75 -0.11", "Mo 1.52 1.75 -0.11", "S 1.57 -1.84 1.52", "S -1.57 -1.84 1.52", "S 1.60 -1.90 -1.61", "S -1.60 -1.90 -1.61", "S 0.00 0.89 -1.77", "S 3.07 0.86 1.48", "S -3.07 0.86 1.49", "S -1.54 3.53 1.49", "S 1.54 3.53 1.49", "Mo 1.58 -3.70 -0.02", "Mo -1.58 -3.70 -0.02", "Mo -3.15 -0.96 -0.05", "Mo 3.15 -0.96 -0.05"]}], "run_times": ["r²SCAN+rVV10 single point in our DFT code (48 atoms): 16 s on 4 vCPUs (AMD EPYC).", "r²SCAN+rVV10 rough relaxations of the search, up to eight in turn, in our DFT code, 14 runs (48 atoms): 49 to 1,528 s each on 4 vCPUs (AMD EPYC, Intel Xeon).", "relaxations with a learned potential, and not DFT (48 atoms): 11 s on one shared H100.", "relaxations with the learned potential PET-MAD, and not DFT (48 atoms): 89 s on 16 vCPUs (Intel Xeon).", "r²SCAN+rVV10 single point in our DFT code, 5 runs (108 atoms): 28 to 196 s each on 16 vCPUs (AMD EPYC, AMD EPYC 9755, Intel Xeon).", "r²SCAN+rVV10 relaxation in our DFT code, 6 runs (108 atoms): 85 to 439 s each on 16 vCPUs (AMD EPYC, AMD EPYC 9755, Intel Xeon, Intel Xeon 6975P-C).", "HSE06 single point in our DFT code (108 atoms): 13 s on one H200.", "HSE06 relaxation in our DFT code, 4 runs (108 atoms): 198 to 3,008 s each on 16 vCPUs (AMD EPYC, AMD EPYC 9755, AMD EPYC 9R45, Intel Xeon).", "HSE06 search for a lower electronic state in our DFT code, 3 runs (108 atoms): 39 to 90 s each on one H100.", "r²SCAN+rVV10 search for a lower electronic state in our DFT code, 3 runs (108 atoms): 432 to 636 s each on 16 vCPUs (AMD EPYC 9755, Intel Xeon).", "screened hybrid single point in our DFT code (108 atoms): 24 s on one H200.", "screened hybrid single point with a search for a lower electronic state in our DFT code, 3 runs (108 atoms): 40 to 129 s each on one H100.", "rev-vdW-DF2 single point in our DFT code (108 atoms): 30 s on 16 vCPUs (AMD EPYC).", "rev-vdW-DF2 relaxation with a search for a lower electronic state in our DFT code, 3 runs (108 atoms): 148 to 331 s each on 16 vCPUs (AMD EPYC 9755, Intel Xeon).", "r²SCAN+rVV10 spin–orbit single point in our DFT code (108 atoms): 11 s on one H200.", "r²SCAN+rVV10 spin–orbit single point with a search for a lower electronic state in our DFT code, 3 runs (108 atoms): 22 to 34 s each on one H100.", "HSE06 search for a lower electronic state in our DFT code (108 atoms): 3,253 s on 16 vCPUs (AMD EPYC 9755)."]}